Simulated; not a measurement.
{"formula": "Sr3Al2TaO9", "space_group": "P-3m1", "property": "Bader charges", "method": {"name": "r²SCAN, with Bader's analysis of the density", "program": "our DFT code", "known_error": "In our tests on over 100 crystals, our DFT code's and VASP's mean charges of an element differed by 0.01 e in the median, and by about 0.3 e at most, in perchlorates, where our DFT code's match a calculation with all the electrons."}, "notes": ["A Bader charge is not an oxidation state: in a salt it's usually smaller, and in an alloy it also counts how the atoms share the space.", "Our own script averages the atoms' charges, and gives any maximum of the density on a bond between two like atoms of a non-metal or metalloid to those atoms.", "Electrons between the atoms, as in an electride, count as an atom's unless the density has a maximum there.", "The values leave out spin–orbit coupling.", "The remaining notes are on the crystal's structure and ground state.", "r²SCAN can give a metal moments that are too large, or that the real one lacks, and can choose the wrong order."], "caution": "The crystal's structure or ground state is in some doubt; see the notes after the results.", "structure": {"cell": {"a": 5.453, "c": 6.727}, "sites": [["Sr", "1a", 0, 0, 0], ["Sr", "2d", "1/3", "2/3", 0.3227], ["Al", "2d", "1/3", "2/3", 0.8384], ["Ta", "1b", 0, 0, 0.5], ["O", "3e", 0.5, 0, 0], ["O", "6i", 0.1699, 0.8301, 0.6708]], "relaxed_in": "r²SCAN", "starting_structure": "a calculated one from the Alexandria database"}, "values": {"mean_charges_e": {"Sr": 1.62, "Al": 2.6, "Ta": 2.97, "O": -1.45}, "mean_basin_volumes_Å3": {"Sr": 15.1, "Al": 3.2, "Ta": 8.6, "O": 12.6}}, "ground_state": {"method": "r²SCAN", "program": "our DFT code", "energy_above_hull_meV_per_atom": 37, "magnetic_order": "antiferromagnetic", "kind_of_order_is_decided_in_this_method": false}, "notes_on_the_results": {"notes": ["The remaining notes are on the crystal's structure and ground state.", "The magnetic order is undecided, since the lowest states are too close to rank with confidence.", "The ground state's Fermi level lies about 0.3 eV below a gap of about 4.1 eV, with 2 holes between them for every 30 atoms. The crystal's carriers and moments are those of holes in its anions' p bands. A functional without exact exchange spreads such holes too far, and so can a hybrid on the same symmetric structure. A real crystal would probably trap them, on single anions or in bonds between two, and not be a magnetic metal."]}, "run_times": {"this_property": ["Our DFT code, r²SCAN single point with Bader charges (30 atoms, 243 k-points, spin-polarised): 20 s on 16 vCPUs (AMD EPYC)."]}}